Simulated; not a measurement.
{"formula": "ErCoC2", "space_group": "Amm2", "property": "plasma frequency and Fermi velocity", "method": {"name": "r²SCAN", "program": "Our DFT code and BoltzTraP2 26.3.1", "known_error": "In our tests on 28 metals, its plasma frequencies missed the measured ones by 13% in the median and were mostly too high, most of all in the magnets Fe and FeSn, at 1.7 and 2.6 times the measured."}, "notes": ["BoltzTraP2 interpolated the bands from 704 irreducible k-points. The sums over the Fermi surface are at 300 K, without spin–orbit coupling. The plasma frequency is Drude's, unscreened. All electrons are taken to have one mean free path λ, which isn't calculated. Correlations that make electrons heavier are left out.", "The remaining notes are on the crystal's structure and ground state.", "Er is calculated as trivalent, with its 4f electrons held in the core, so their moment and levels are left out. Its PAW file is pslibrary's, regenerated with an added f projector that was set by agreement with VASP."], "structure": {"cell": {"a": 3.499, "b": 4.456, "c": 5.933}, "sites": [["Er", "2a", 0, 0, 0], ["Co", "2b", 0.5, 0, 0.3842], ["C", "4e", 0.5, 0.1544, 0.693]], "relaxed_in": "r²SCAN", "starting_structure": "a calculated one from the Materials Project"}, "values": {"plasma_frequency_eV": 2.29, "rms_fermi_velocity_1e5_m_per_s": 2.55, "resistivity_times_mean_free_path_1e-16_ohm_m2": 25.9, "lowest_plasma_frequency_eV": 2.07, "highest_plasma_frequency_eV": 2.59, "resistivity_times_mean_free_path_along_best_axis_1e-16_ohm_m2": 18.9, "resistivity_times_mean_free_path_along_worst_axis_1e-16_ohm_m2": 31.8}, "ground_state": {"method": "r²SCAN", "program": "our DFT code", "energy_above_hull_meV_per_atom": 0, "magnetic_order_without_4f_moments": "none"}, "notes_on_the_results": {"notes": ["The plasma frequency is 2.59 eV along a, 2.17 along c and 2.07 along b, with a root mean square of 2.29. On their own k-mesh, these sums have 0.36 states per eV and atom at the Fermi level.", "The resistivity times λ is 18.9 × 10⁻¹⁶ Ω m² along a, 31.7 along b and 31.8 along c, with a harmonic mean of 25.9."]}, "run_times": {"this_property": ["Our DFT code, r²SCAN single point with band energies, 3 runs (4 atoms, 972 k-points): from 20 s (bands at 704 k-points) to 33 s (bands at 256 k-points) on 4 vCPUs, summing to 85 s.", "BoltzTraP2, band interpolation and Boltzmann transport, 2 runs (4 atoms, 2 bands): 3 s (256 irreducible k-points) and 4 s (704 irreducible k-points) on 4 vCPUs (Intel Xeon).", "Together these used 6.1 vCPU-minutes."]}}